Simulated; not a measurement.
{"step": "Mo(NH)F3* → Mo(NH)F2* + F*", "face": "β-Mo₂N(001)", "about": "Part of a network of reactions for the thermal atomic layer deposition of Mo2N on itself. The slab was cut from the crystal at rev-vdW-DF2's lattice (a = 4.244, c = 7.987 Å), and is 10.3 Å thick, with its lowest 67% of atoms held and Mo and N outermost. In rev-vdW-DF2 it had the lowest surface energy of 12 endings with the film's own formula, of 8 low-index faces that aren't polar, each in its smallest cell. In rev-vdW-DF2's tests of this slab with Cl, CO and an adatom, a finer k-mesh than the energies' moved an energy of adsorption by up to 0.03 eV (1.3%), a wider cell (where the site was the same) by 0.01 eV (0.4%), and more held layers by 0.01 eV (0.6%), where the percentages are of those energies' mean size. In rev-vdW-DF2 3.5% of the bulk crystal's phonon modes are imaginary, down to 125i cm⁻¹, so it may distort, though this slab didn't. By that functional's static energies this ending would take up more N wherever the film is stable, so a lone fragment here binds to a face that would probably be partly covered. Vibrations are taken on a rigid slab, so by the reduced mass the stretch of a bond to one of its N, other than H's, can be a quarter or more too low. The film is taken to be this form of the crystal, though it may grow in another, or be amorphous.", "method": "Plane-wave PAW DFT in our DFT code. rev-vdW-DF2 made the structures and vibrations, from starts that learned potentials proposed, and r²SCAN+rVV10, optB88-vdW and RPBE are single points on those structures. optB88-vdW is close kin to rev-vdW-DF2, so their agreement shows little, and RPBE has no dispersion, so it binds large fragments too weakly. A star marks what is adsorbed. Each fragment is alone in its cell on a clean face, where a film that grows is crowded and rough. Energies are electronic, with no zero-point energy unless they say so. The slab is Mo72N36, with its lowest 72 atoms held, in a cell of 1.08 nm² by 27.5 Å, with a dipole correction. Its k-mesh is 2×2 shifted for structures and 3×3 shifted for energies, which are extrapolated from a Gaussian smearing of 0.2 eV. Each energy had a search for lower electronic states. rev-vdW-DF2's also tested for a magnet, and the other methods have spin only where it found one. Wavenumbers are with the slab held still, so by the reduced mass the stretch of a bond to one of its atoms is too low, by up to about half where that atom is much the lighter. Reactants and products are each at their lowest found, and apart, from runs that aren't among those timed here. Atoms count as bonded within 1.22 times the sum of their covalent radii plus 0.1 Å, and hollows of different stacking aren't told apart.", "search": "The learned potential PET-MAD began 18 scans and 40 guesses with the bonds half made, and refined the lowest, which it also tried at 24 other places. Another learned potential climbed from 32 copies of the lowest tops. DFT tried 3 of the lowest paths, and a lower one may exist. Moves between sites and conformers are taken to be faster than the step. One calculator jumped between all these structures, which is the likely cause of any warning on its trajectory's energy.", "known_errors": ["Against 15 barriers of small molecules on Ru, Rh, Ir and NiAl, derived from measurements (three are those of functionals that match molecular beams, one of them RPBE), the mean absolute error was 0.41 eV (46% of the mean size) in rev-vdW-DF2, 0.50 (55%) in r²SCAN+rVV10, 0.35 (39%) in optB88-vdW and 0.16 (18%) in RPBE. On average rev-vdW-DF2 put the 7 from the gas 0.56 eV (77%) too low, the 5 splittings on the surface 0.29 eV (31%) too low and the 3 recombinations 0.28 eV (22%) too high. In rev-vdW-DF2, 29 differences between them of over 0.2 eV (0.87 on average) were 58% off, and 86% had the right sign. So rev-vdW-DF2 missed our pass mark (0.2 eV and 25%, with differences under 50% off and 85% right in sign). RPBE met it. Trends between faces are barely tested. No measured case had a halogen, a precursor or a large ligand, or was on Mo or a silicide.", "In all 26 whole reactions that were checked against tabulated enthalpies (of metal halides, carbonyls and RuO₄), all four methods put the way from the gaseous precursor to the film too far uphill, by a mean 1.6 to 1.9 eV a molecule (47% to 57% of the mean size). Their spread doesn't show this error, and how it's shared among the steps is unknown.", "A random 162 steps were searched again on PET-MAD alone, about three times as hard and from another seed. In rev-vdW-DF2 its top was over 0.1 eV lower (about 14% of a typical barrier) in 24, and that much higher in 11. Only 10 of the lower ones were converged saddles that lead to the products, and those were at most 0.5 eV lower.", "As a test of the program alone, VASP made r²SCAN+rVV10 single points on the same structures for 1099 steps of smaller fragments without spin. Its barriers differed from our DFT code's by a mean 0.004 eV (0.6% of their mean size), and by at most 0.03."], "outcome": "The top is a saddle that was converged on DFT's forces, with a negative curvature along its mode. DFT relaxations from its two sides gave the structures before and after it. Those could stop at 0.05 eV/Å, so either may be a shelf and no true minimum.", "top_above_the_reactants_eV": {"r²SCAN+rVV10": 1.12, "optB88-vdW": 1.05, "RPBE": 0.83}, "reaction_energy_eV": {"rev-vdW-DF2": 0.45, "r²SCAN+rVV10": 0.5, "optB88-vdW": 0.47, "RPBE": 0.18, "range": "0.32 eV, 80% of their mean size (0.05 eV without RPBE)", "signs": "agree"}, "rates": {"about": "By transition-state theory, at kT/h over the highest in free energy of the top and the two sides, with no tunnelling, diffusion or count of equivalent paths. Where two fragments meet, a constant is per site, and is to be multiplied by both coverages. The adsorbate's atoms vibrate harmonically on a rigid slab, with imaginary modes and those under 50 cm⁻¹ raised to that, which understates the entropy of what is loosely bound.", "°C": [200, 300, 400], "forward": {"rev-vdW-DF2_zero_point_change_to_the_top_eV": -0.02, "rev-vdW-DF2_prefactor_over_the_top_at_300_°C_per_s": "2.6e+13", "log10_rate_constant_per_s": {"rev-vdW-DF2": [2.6, 4.6, 5.9], "r²SCAN+rVV10": [1.7, 3.8, 5.3], "optB88-vdW": [2.5, 4.4, 5.8], "RPBE": [4.7, 6.3, 7.4], "range": [3.0, 2.5, 2.1], "range_without_RPBE": [0.9, 0.8, 0.6]}}, "backward": {"rev-vdW-DF2_zero_point_change_to_the_top_eV": -0.01, "rev-vdW-DF2_prefactor_over_the_top_at_300_°C_per_s": "3.2e+12", "log10_rate_constant_per_s": {"rev-vdW-DF2": [6.5, 7.5, 8.3], "r²SCAN+rVV10": [6.0, 7.2, 8.0], "optB88-vdW": [6.5, 7.6, 8.3], "RPBE": [5.7, 6.9, 7.7], "range": [0.8, 0.7, 0.6], "range_without_RPBE": [0.5, 0.4, 0.3]}}}, "in_rev-vdW-DF2": {"apart": {"Mo(NH)F3*": "Mo to 4 Mo; F to 1 Mo (×3); N to 1 Mo", "Mo(NH)F2*": "Mo to 4 Mo; F to 1 Mo; N to 1 Mo", "F*": "F to 1 Mo"}, "along_the_path": {"before": {"eV_against_the_top_on_the_structures_mesh": -1.05, "parting_Mo1–F2_Å": 2.03, "bonded": "Mo to 4 Mo; F to 1 Mo (×3); N to 1 Mo"}, "top": {"eV_against_the_top_on_the_structures_mesh": 0.0, "parting_Mo1–F2_Å": 3.45, "bonded": "Mo to 4 Mo; F to 1 Mo (×2); N to 1 Mo"}, "after": {"eV_against_the_top_on_the_structures_mesh": -0.04, "parting_Mo1–F2_Å": 3.7, "bonded": "Mo to 4 Mo; F to 2 Mo; F to 1 Mo; N to 1 Mo"}}, "at_the_top": {"bonds_to_the_slab_Å": {"Mo1–Mo(s)": [2.59, 2.81, 2.84, 2.85], "F2–Mo(s)": [2.03], "F4–Mo(s)": [2.07], "N5–Mo(s)": [2.03]}, "own_bonds_Å": {"Mo1–F3": 1.9, "Mo1–F4": 2.09, "Mo1–N5": 1.86, "N5–H6": 1.02}, "bader_charge_e": -1.43, "bader_charges_e": {"Mo1": 1.31, "F2": -0.71, "F3": -0.62, "F4": -0.68, "N5": -1.12, "H6": 0.39}, "work_function_eV": {"clean": 4.15, "with_it": 5.13}, "d_band_centre_of_the_bonded_atoms_when_clean_eV": -0.3, "largest_move_of_a_slab_atom_Å": 0.15, "wavenumbers_cm-1": "49i 56 110 147 151 168 196 204 229 348 414 454 505 556 596 728 774 3403", "structure_Å": "Mo1 0.00 0.00 1.58; F2 -2.15 2.69 1.45; F3 0.32 -0.09 3.46; F4 1.37 1.56 1.75; N5 -1.41 -1.21 1.74; H6 -1.96 -1.56 2.53; Mo(s) -1.61 -1.38 -0.27; Mo(s) 1.39 1.58 -0.32; Mo(s) -1.57 1.61 -0.17; Mo(s) 1.32 -1.35 -0.20"}}, "run_times": ["a search for a fragment's poses with the learned potential PET-MAD (114 atoms): 1,086 s on 16 vCPUs (Intel Xeon).", "a search for a step's saddles with the learned potential PET-MAD (114 atoms): 906 s on 16 vCPUs (Intel Xeon).", "rev-vdW-DF2 search for a saddle and its ends in our DFT code, with the learned potential PET-MAD choosing the steps, 2 runs (114 atoms): 694 to 7,346 s each on 16 vCPUs (AMD EPYC, Intel Xeon).", "rev-vdW-DF2 relaxation of a slab in our DFT code (108 atoms): 56 s on 16 vCPUs (AMD EPYC).", "rev-vdW-DF2 single point on a slab in our DFT code, with a search for lower electronic states, 3 runs (108 to 114 atoms): 31 to 2,133 s each on 16 vCPUs (AMD EPYC, Intel Xeon).", "r²SCAN+rVV10 single point on a slab in our DFT code, with a search for lower electronic states, 2 runs (108 to 114 atoms): 227 to 306 s each on 16 vCPUs (AMD EPYC).", "optB88-vdW single point on a slab in our DFT code, with a search for lower electronic states, 2 runs (108 to 114 atoms): 95 to 269 s each on 16 vCPUs (Intel Xeon).", "RPBE single point on a slab in our DFT code, with a search for lower electronic states, 2 runs (108 to 114 atoms): 122 to 201 s each on 16 vCPUs (Intel Xeon).", "searches for saddles and their ends with a learned potential, and not DFT (114 atoms): 27 s on one shared H100.", "rev-vdW-DF2 force constants of an adsorbate by finite differences in our DFT code (114 atoms): 796 s on 16 vCPUs (AMD EPYC)."]}